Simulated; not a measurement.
{"fragment": "SiFCH3", "formula": "SiCH3F", "face": "δ-Ni₂Si(100)", "about": "Part of a network of reactions for the thermal atomic layer deposition of Ni2Si on itself. The slab was cut from the crystal at rev-vdW-DF2's lattice (a = 5.016, b = 3.715, c = 7.040 Å), and is 6.9 Å thick, with its lowest 44% of atoms held and Ni outermost. In rev-vdW-DF2 it had the lowest surface energy, by only 1 to 3%, of 57 endings of 9 low-index faces that aren't polar, each in its smallest cell, at chemical potentials midway between those of the film's equilibria with its two neighbouring solids. In rev-vdW-DF2's tests of this slab with Cl, CO and an adatom, a finer k-mesh than the energies' moved an energy of adsorption by up to 0.007 eV (0.5%), a wider cell (where the site was the same) by 0.009 eV (0.7%), and more held layers by 0.07 eV (5.0%), where the percentages are of those energies' mean size. The film is taken to be this form of the crystal, though it may grow in another, or be amorphous.", "method": "Plane-wave PAW DFT. rev-vdW-DF2 made the structures and vibrations, from starts that learned potentials proposed, and r²SCAN+rVV10, optB88-vdW and RPBE are single points on those structures. optB88-vdW is close kin to rev-vdW-DF2, so their agreement shows little, and RPBE has no dispersion, so it binds large fragments too weakly. A star marks what is adsorbed. Each fragment is alone in its cell on a clean face, where a film that grows is crowded and rough. Energies are electronic, with no zero-point energy unless they say so. The slab is Ni48Si24, with its lowest 32 atoms held, in a cell of 1.05 nm² by 22.5 Å, with a dipole correction. Its k-mesh is 2×2 shifted for structures and 3×3 for energies, which are extrapolated from a Gaussian smearing of 0.2 eV. Each energy had a search for lower electronic states. rev-vdW-DF2's also tested for a magnet, and the other methods have spin only where it found one. Free molecules and solids were relaxed in rev-vdW-DF2 too, in cells and meshes of their own, and each method has one cutoff for them and the slab. Atoms count as bonded within 1.22 times the sum of their covalent radii plus 0.1 Å, and hollows of different stacking aren't told apart. Wavenumbers are with the slab held still, so by the reduced mass the stretch of a bond to one of its atoms is too low, by up to about half where that atom is much the lighter.", "search": "The learned potential PET-MAD relaxed 112 starts, which were made by docking it at random sites. It then tried 64 changes to the lowest. Another learned potential relaxed 144 more starts. DFT relaxed 5 of the proposed structures.", "known_errors": ["Against 9 binding energies of H, O and small molecules on Ru, Rh and Ir, derived from measurements, the mean absolute error was 0.33 eV (29% of the mean size) in rev-vdW-DF2, 0.49 (43%) in r²SCAN+rVV10, 0.33 (29%) in optB88-vdW and 0.29 (25%) in RPBE. In rev-vdW-DF2, all of them were too strong. RPBE's error is mostly that of NH₃ and two alkanes, which it binds too weakly or not at all. In rev-vdW-DF2, 7 differences between them of over 0.2 eV (0.61 on average) were 25% off, and 100% had the right sign. So rev-vdW-DF2 missed our pass mark (0.2 eV and 25%, with differences under 50% off and 85% right in sign). Trends between faces are barely tested. No measured case had a halogen, a precursor or a large ligand, or was on Mo or a compound.", "A random 75 early fragments were searched again, about three times as hard and from another seed. In rev-vdW-DF2 that found a state over 0.1 eV lower (3% of a mean formation energy) in 6 of them, by at most 0.8 eV. The larger ones among them had had about 50 to 65 starts on PET-MAD, where later ones have 112."], "first_starts_that_became_something_else_on_PET-MAD": {"SiCH3* + F*": 1}, "formation_energy_eV": {"reaction": "CH4(g) + SiH4(g) + HF(g) → SiFCH3* + 3 H2(g)", "rev-vdW-DF2": -1.95, "r²SCAN+rVV10": -2.22, "optB88-vdW": -1.84, "RPBE": -1.05, "range": "1.17 eV, 66% of their mean size (0.38 eV without RPBE)", "signs": "agree"}, "in_rev-vdW-DF2": {"bonded": "C to 1 Ni; H to 1 Ni; Si to 3 Ni and 1 Si", "bonds_to_the_slab_Å": {"C1–Ni(s)": [2.26], "H3–Ni(s)": [1.82], "Si5–Ni(s)": [2.2, 2.35, 2.54], "Si5–Si(s)": [2.88]}, "own_bonds_Å": {"C1–H2": 1.1, "C1–H3": 1.14, "C1–H4": 1.1, "C1–Si5": 1.91, "Si5–F6": 1.63}, "bader_charge_e": 0.22, "bader_charges_e": {"C1": -0.73, "H2": 0.06, "H3": 0.01, "H4": 0.05, "Si5": 1.7, "F6": -0.87}, "work_function_eV": {"clean": 4.95, "with_it": 4.77}, "d_band_centre_of_the_bonded_atoms_when_clean_eV": -1.52, "largest_move_of_a_slab_atom_Å": 0.24, "wavenumbers_cm-1": "74 113 145 185 194 241 286 318 617 726 732 798 1276 1294 1417 2523 2976 3054", "poses_and_their_eV_above_it_on_the_structures_mesh": [["C to 1 Ni; H to 1 Ni; Si to 3 Ni and 1 Si", 0.0], ["Si to 2 Ni", 0.04], ["Si to 2 Ni and 1 Si", 0.05], ["C to 1 Ni; H to 1 Ni; Si to 2 Ni and 1 Si", 0.15]], "structure_Å": "C1 0.00 0.00 2.23; H2 -0.26 -0.62 3.10; H3 0.91 -0.53 1.79; H4 0.38 0.98 2.53; Si5 -1.61 0.17 1.21; F6 -2.61 -0.83 2.02; Ni(s) 0.27 -0.67 0.09; Ni(s) -1.75 -0.12 -1.31; Si(s) -0.19 1.57 -0.86; Ni(s) -2.40 1.84 0.02"}, "run_times": ["a search for a fragment's poses with the learned potential PET-MAD (78 atoms): 312 s on 16 vCPUs (AMD EPYC).", "relaxations with a learned potential, and not DFT (78 atoms): 37 s on one shared H100.", "rev-vdW-DF2 relaxation of a slab, 6 runs (72 to 78 atoms): 23 to 153 s each on 16 vCPUs (AMD EPYC, Intel Xeon).", "rev-vdW-DF2 single point on a slab, with a search for lower electronic states, 4 runs (72 to 78 atoms): 21 to 221 s each on 16 vCPUs (AMD EPYC).", "r²SCAN+rVV10 single point on a slab, with a search for lower electronic states, 2 runs (72 to 78 atoms): 89 to 226 s each on 16 vCPUs (AMD EPYC, Intel Xeon).", "optB88-vdW single point on a slab, with a search for lower electronic states, 2 runs (72 to 78 atoms): 32 to 58 s each on 16 vCPUs (AMD EPYC).", "RPBE single point on a slab, with a search for lower electronic states, 2 runs (72 to 78 atoms): 26 to 35 s each on 16 vCPUs (AMD EPYC).", "rev-vdW-DF2 force constants of an adsorbate by finite differences in the DFT code (78 atoms): 506 s on 16 vCPUs (AMD EPYC)."]}